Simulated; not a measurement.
{"formula": "SrY2RhO6", "space_group": "P2_1/c", "property": "surface energy and band edges", "of": {"face": "(1 1 -1)", "termination": "O, with Y2O at 0.47 Å and O at 1.27 Å beneath it as cut"}, "method": {"name": "r²SCAN on a slab, with HSE06 for the band edges that are marked so", "program": "dft", "known_error": "Magnets with a gap are untested, and on ten faces of other crystals ionisation energies were on average 0.8 eV too low in r²SCAN and 0.4 eV off in HSE06, and up to 1.7 and 1.1 too low."}, "notes": ["The slab was started in the crystal's magnetic order, and no other was tried at the face.", "The band edges are the crystal's own, and leave out the face's states in the gap.", "The moments are sizes, for each element's outermost atoms, however deep those lie. Each is within a sphere whose radius is about 0.4 of its atom's shortest bond, so a change in that bond at the face changes the value by that alone.", "The cut isn't flat, but goes round some atoms.", "The cut breaks 11.8 Y–O (2.23 to 2.39 Å), 3.0 Rh–O (2.04 Å) and 3.0 Sr–O (2.32 Å) bonds per nm², for the two new faces together.", "The slab's atoms weren't shaken in DFT, so any distortion that orders the orbitals at the face may have been missed. In our tests with a U on six faces whose ions have a choice of orbitals, shaking lowered two surface energies, by 12 and 23%.", "The slab is bare and stoichiometric. A learned potential (PET-OMat) chose its cut and starting positions, from which r²SCAN relaxed it, with its middle held. A reconstruction may have been missed.", "The remaining notes are on the crystal's structure and ground state.", "r²SCAN can choose the wrong magnetic order, or give one to a crystal that really has none."], "caution": "Some of these results are doubtful; see the notes after them.", "structure": {"cell": {"a": 5.482, "b": 5.976, "c": 9.948, "beta": 123.19}, "sites": [["Y", "4e", 0.2126, 0.0372, 0.7198], ["Sr", "2a", 0, 0, 0], ["Rh", "2d", 0.5, 0, 0.5], ["O", "4e", 0.1644, 0.1539, 0.4762], ["O", "4e", 0.2247, 0.7378, 0.3828], ["O", "4e", 0.4273, 0.124, 0.2866]], "relaxed_in": "r²SCAN", "starting_structure": "a guess, made by putting other elements into a known structure and scaling its cell", "slab": {"atoms": 200, "thickness_A": 20.2, "surface_cell": {"a": 11.61, "b": 11.64, "gamma": 88.5}}}, "values": {"surface_energy_J_per_m2": 0.98, "ionisation_energy_eV": 3.23, "electron_affinity_eV": 2.86, "ionisation_energy_hse06_eV": 4.12, "electron_affinity_hse06_eV": 2.25, "gap_at_face_eV": 0.26, "empty_surface_states_below_conduction_bottom_eV": 0.11, "tensile_surface_stress_averaged_over_directions_N_per_m": 2.3, "outer_atoms_move_out_from_slab_middle_A": {"O": -0.24}, "moment_within_spheres_of_topmost_atoms_μB": {"Rh": 0.48}, "their_moment_within_spheres_in_the_crystal_μB": {"Rh": 0.55}}, "ground_state": {"method": "r²SCAN", "program": "dft", "energy_above_hull_meV_per_atom": 139, "magnetic_order": "antiferromagnetic"}, "notes_on_the_results": {"notes": ["Relaxing moves Sr atoms by up to 2.5 Å, so the values are of a face that has rearranged, and may no longer end as it was cut.", "The surface energy isn't converged with thickness, or else the two slabs' spins or orbitals are in different states: a thinner slab gives 1.09 J/m².", "Relaxed in a learned potential, the crystal itself gains a little by distorting, which may have lowered this surface energy by up to 0.08 J/m².", "The remaining notes are on the crystal's structure and ground state.", "The crystal's relaxation moved far from the starting structure.", "Without a U, the gap in r²SCAN of a compound with moments on an open d shell can be several times too narrow.", "The ground state leaves out spin–orbit coupling, which is strong on Rh, and can change or remove the moments, and with them the order and any gap."]}, "run_times": {"this_property": ["The learned potential PET-OMat, first guess at the structure, which DFT may not use (40 atoms): 10 s on 4 vCPUs (Intel Xeon).", "The learned potential PET-OMat, screening and relaxations of candidate slabs, 4 runs: from 96 s (at most 96 atoms, 1 face) to 9.6 min (at most 200 atoms, 9 faces) on 16 vCPUs (AMD EPYC), summing to 17 min.", "r²SCAN relaxation in a fixed cell, 8 runs (spin-polarised, cell with vacuum): from 3.7 min (120 atoms, 9 k-points, 8 steps) to 38 min (80 atoms, 12 k-points, 23 steps) on 16 vCPUs, summing to 2.2 h.", "r²SCAN relaxation in a fixed cell (120 atoms, 28 k-points, spin-polarised, cell with vacuum, 7 steps): 25 min on 32 vCPUs (Intel Xeon).", "r²SCAN single point, 16 runs (spin-polarised): from 32 s (40 atoms, 81 k-points) to 18 min (120 atoms, 15 k-points, cell with vacuum) on 16 vCPUs, summing to 92 min.", "r²SCAN single point, 3 runs (120 atoms, 50 k-points, spin-polarised, cell with vacuum): 17 to 27 min each on 32 vCPUs (Intel Xeon), summing to 64 min.", "r²SCAN single point with band energies, 5 runs (spin-polarised): from 12 s (40 atoms, 18 k-points, bands at 1 k-point) to 25 min (120 atoms, 15 k-points, bands at 22 k-points, cell with vacuum) on 16 vCPUs, summing to 40 min.", "r²SCAN single point with band energies (120 atoms, 50 k-points, bands at 22 k-points, spin-polarised, cell with vacuum): 25 min on 32 vCPUs (Intel Xeon).", "HSE06 single point with band energies (40 atoms, 18 k-points, bands at 2 k-points, spin-polarised): 1.8 min on 32 vCPUs (Intel Xeon).", "HSE06 single point, 2 runs (spin-polarised, cell with vacuum): 13 min (80 atoms, 8 k-points) and 29 min (120 atoms, 4 k-points) on 32 vCPUs (Intel Xeon).", "HSE06 single point (80 atoms, 4 k-points, spin-polarised, cell with vacuum): 12 min on 16 vCPUs (Intel Xeon).", "Together these used 163 vCPU-hours.", "These runs were for 4 cuts of its faces together."]}}